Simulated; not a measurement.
{"formula": "YZrRu", "space_group": "P-62m", "property": "plasma frequency and Fermi velocity", "method": {"name": "r²SCAN", "program": "The DFT code and BoltzTraP2 26.3.1", "known_error": "In our tests on 28 metals, its plasma frequencies missed the measured ones by 13% in the median and were mostly too high, most of all in the magnets Fe and FeSn, at 1.7 and 2.6 times the measured."}, "notes": ["BoltzTraP2 interpolated the bands from 600 irreducible k-points. The sums over the Fermi surface are at 300 K, without spin–orbit coupling. The plasma frequency is Drude's, unscreened. All electrons are taken to have one mean free path λ, which isn't calculated. Correlations that make electrons heavier are left out."], "values": {"plasma_frequency_eV": 2.36, "rms_fermi_velocity_1e5_m_per_s": 2.09, "resistivity_times_mean_free_path_1e-16_ohm_m2": 19.8, "lowest_plasma_frequency_eV": 2.18, "highest_plasma_frequency_eV": 2.7, "resistivity_times_mean_free_path_along_best_axis_1e-16_ohm_m2": 15.8, "resistivity_times_mean_free_path_along_worst_axis_1e-16_ohm_m2": 22.6}, "structure": {"cell": {"a": 7.017, "c": 4.624}, "sites": [["Y", "3f", 0.4164, 0, 0], ["Zr", "3g", 0.7434, 0, 0.5], ["Ru", "1a", 0, 0, 0], ["Ru", "2d", "1/3", "2/3", 0.5]], "relaxed_in": "r²SCAN", "starting_structure": "a calculated one from the Alexandria database"}, "ground_state": {"method": "r²SCAN", "program": "dft", "energy_above_hull_meV_per_atom": 142, "magnetic_order": "none"}, "notes_on_the_results": {"notes": ["The plasma frequency is 2.18 eV in the ab plane and 2.70 along c, with a root mean square of 2.36. On their own k-mesh, these sums have 1.07 states per eV and atom at the Fermi level.", "The resistivity times λ is 22.6 × 10⁻¹⁶ Ω m² in the ab plane and 15.8 along c, with a harmonic mean of 19.8."]}, "run_times": {"this_property": ["r²SCAN single point with band energies (9 atoms, 324 k-points, bands at 48 k-points): 52 s on 4 vCPUs (Intel Xeon).", "r²SCAN single point with band energies, 6 runs (9 atoms, 324 k-points): from 14 s (bands at 320 k-points) to 50 s (bands at 600 k-points) on 16 vCPUs, summing to 2.7 min.", "BoltzTraP2, band interpolation and Boltzmann transport, 4 runs (9 atoms, 7 bands): from 3 s (231 irreducible k-points) to 5 s (600 irreducible k-points) on 4 vCPUs, summing to 17 s.", "Together these used 48 vCPU-minutes."]}}